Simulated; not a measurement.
{"step": "Ni(PF3)3* → Ni(PF3)2* + PF3*", "face": "NiAl(110)", "about": "Part of a network of reactions for the thermal atomic layer deposition of NiAl on itself. The slab was cut from the crystal at rev-vdW-DF2's lattice (a = 2.881 Å), and is 6.2 Å thick, with its lowest 50% of atoms held and Al and Ni outermost. In rev-vdW-DF2 it had the lowest surface energy of 8 endings of 5 low-index faces that aren't polar, each in its smallest cell, at chemical potentials midway between those of the film's equilibria with its two neighbouring solids. In rev-vdW-DF2's tests of this slab with Cl, CO and an adatom, a finer k-mesh than the energies' moved an energy of adsorption by up to 0.02 eV (1.2%), a wider cell (where the site was the same) by 0.01 eV (1.1%), and more held layers by 0.04 eV (2.9%), where the percentages are of those energies' mean size.", "method": "Plane-wave PAW DFT in our DFT code. rev-vdW-DF2 made the structures and vibrations, from starts that learned potentials proposed, and r²SCAN+rVV10, optB88-vdW and RPBE are single points on those structures. optB88-vdW is close kin to rev-vdW-DF2, so their agreement shows little, and RPBE has no dispersion, so it binds large fragments too weakly. A star marks what is adsorbed. Each fragment is alone in its cell on a clean face, where a film that grows is crowded and rough. Energies are electronic, with no zero-point energy unless they say so. The slab is Al56Ni56, with its lowest 56 atoms held, in a cell of 1.64 nm² by 25 Å, with a dipole correction. Its k-mesh is 2×2 shifted for structures and 3×3 for energies, which are extrapolated from a Gaussian smearing of 0.2 eV. Each energy had a search for lower electronic states. rev-vdW-DF2's also tested for a magnet, and the other methods have spin only where it found one. Wavenumbers are with the slab held still, so by the reduced mass the stretch of a bond to one of its atoms is too low, by up to about half where that atom is much the lighter. Reactants and products are each at their lowest found, and apart, from runs that aren't among those timed here. Atoms count as bonded within 1.22 times the sum of their covalent radii plus 0.1 Å, and hollows of different stacking aren't told apart.", "search": "The learned potential PET-MAD began 18 scans and 40 guesses with the bonds half made, and refined the lowest, which it also tried at 24 other places. Another learned potential climbed from 32 copies of the lowest tops. DFT tried 2 of the lowest paths, and a lower one may exist. Moves between sites and conformers are taken to be faster than the step. One calculator jumped between all these structures, which is the likely cause of any warning on its trajectory's energy.", "known_errors": ["Against 15 barriers of small molecules on Ru, Rh, Ir and NiAl, derived from measurements (three are those of functionals that match molecular beams, one of them RPBE), the mean absolute error was 0.41 eV (46% of the mean size) in rev-vdW-DF2, 0.50 (55%) in r²SCAN+rVV10, 0.35 (39%) in optB88-vdW and 0.16 (18%) in RPBE. On average rev-vdW-DF2 put the 7 from the gas 0.56 eV (77%) too low, the 5 splittings on the surface 0.29 eV (31%) too low and the 3 recombinations 0.28 eV (22%) too high. In rev-vdW-DF2, 29 differences between them of over 0.2 eV (0.87 on average) were 58% off, and 86% had the right sign. So rev-vdW-DF2 missed our pass mark (0.2 eV and 25%, with differences under 50% off and 85% right in sign). RPBE met it. Trends between faces are barely tested. No measured case had a halogen, a precursor or a large ligand, or was on Mo or a silicide.", "In all 26 whole reactions that were checked against tabulated enthalpies (of metal halides, carbonyls and RuO₄), all four methods put the way from the gaseous precursor to the film too far uphill, by a mean 1.6 to 1.9 eV a molecule (47% to 57% of the mean size). Their spread doesn't show this error, and how it's shared among the steps is unknown.", "A random 162 steps were searched again on PET-MAD alone, about three times as hard and from another seed. In rev-vdW-DF2 its top was over 0.1 eV lower (about 14% of a typical barrier) in 24, and that much higher in 11. Only 10 of the lower ones were converged saddles that lead to the products, and those were at most 0.5 eV lower.", "As a test of the program alone, VASP made r²SCAN+rVV10 single points on the same structures for 1099 steps of smaller fragments without spin. Its barriers differed from our DFT code's by a mean 0.004 eV (0.6% of their mean size), and by at most 0.03."], "outcome": "The top is a saddle that was converged on DFT's forces, with a negative curvature along its mode. DFT relaxations from its two sides gave the structures before and after it. Those could stop at 0.05 eV/Å, so either may be a shelf and no true minimum. The Ni–P distance is already 2.94 Å in the minimum before this saddle, which is past what counts as a bond. ", "top_above_the_reactants_eV": {"rev-vdW-DF2": 0.22, "r²SCAN+rVV10": 0.21, "optB88-vdW": 0.2, "RPBE": 0.23, "range": "0.03 eV, 14% of their mean size (0.02 eV without RPBE)"}, "reaction_energy_eV": {"rev-vdW-DF2": -0.34, "r²SCAN+rVV10": -0.39, "optB88-vdW": -0.29, "RPBE": -0.38, "range": "0.10 eV, 29% of their mean size (0.10 eV without RPBE)", "signs": "agree"}, "rates": {"about": "By transition-state theory, at kT/h over the highest in free energy of the top and the two sides, with no tunnelling, diffusion or count of equivalent paths. Where two fragments meet, a constant is per site, and is to be multiplied by both coverages. The adsorbate's atoms vibrate harmonically on a rigid slab, with imaginary modes and those under 50 cm⁻¹ raised to that, which understates the entropy of what is loosely bound.", "°C": [200, 300, 400], "forward": {"rev-vdW-DF2_zero_point_change_to_the_top_eV": -0.01, "rev-vdW-DF2_prefactor_over_the_top_at_300_°C_per_s": "2.3e+12", "log10_rate_constant_per_s": {"rev-vdW-DF2": [10.2, 10.6, 10.9], "r²SCAN+rVV10": [10.2, 10.6, 10.9], "optB88-vdW": [10.3, 10.7, 11.0], "RPBE": [10.1, 10.5, 10.8], "range": [0.2, 0.2, 0.2], "range_without_RPBE": [0.1, 0.1, 0.1]}}, "backward": {"rev-vdW-DF2_zero_point_change_to_the_top_eV": -0.01, "rev-vdW-DF2_prefactor_over_the_top_at_300_°C_per_s": "1.8e+12", "log10_rate_constant_per_s": {"rev-vdW-DF2": [6.4, 7.5, 8.2], "r²SCAN+rVV10": [6.0, 7.1, 7.9], "optB88-vdW": [7.1, 8.0, 8.7], "RPBE": [5.9, 7.0, 7.8], "range": [1.2, 1.0, 0.9], "range_without_RPBE": [1.1, 0.9, 0.8]}}}, "in_rev-vdW-DF2": {"apart": {"Ni(PF3)3*": "Ni to 1 Al and 2 Ni", "Ni(PF3)2*": "Ni to 2 Al and 2 Ni", "PF3*": "P to 1 Ni"}, "along_the_path": {"before": {"eV_against_the_top_on_the_structures_mesh": -0.08, "parting_Ni1–P11_Å": 2.94, "bonded": "Ni to 2 Al and 1 Ni; P to 1 Ni"}, "top": {"eV_against_the_top_on_the_structures_mesh": 0.0, "parting_Ni1–P11_Å": 3.38, "bonded": "Ni to 2 Al and 1 Ni; P to 1 Ni"}, "after": {"eV_against_the_top_on_the_structures_mesh": -0.56, "parting_Ni1–P11_Å": 4.48, "bonded": "Ni to 2 Al and 2 Ni; P to 1 Ni"}}, "at_the_top": {"bonds_to_the_slab_Å": {"Ni1–Al(s)": [2.4, 2.67], "Ni1–Ni(s)": [2.45], "P11–Ni(s)": [2.09]}, "own_bonds_Å": {"Ni1–P3": 2.1, "F2–P3": 1.58, "P3–F4": 1.58, "P3–F5": 1.59, "Ni1–P7": 2.1, "F6–P7": 1.58, "P7–F8": 1.59, "P7–F9": 1.58, "F10–P11": 1.59, "P11–F12": 1.6, "P11–F13": 1.59}, "bader_charge_e": -0.75, "bader_charges_e": {"Ni1": -0.46, "F2": -0.79, "P3": 2.33, "F4": -0.81, "F5": -0.81, "F6": -0.78, "P7": 2.33, "F8": -0.81, "F9": -0.8, "F10": -0.8, "P11": 2.26, "F12": -0.81, "F13": -0.81}, "work_function_eV": {"clean": 4.87, "with_it": 5.16}, "d_band_centre_of_the_bonded_atoms_when_clean_eV": -1.54, "largest_move_of_a_slab_atom_Å": 0.38, "wavenumbers_cm-1": "24i 28 31 38 40 48 53 61 75 82 84 115 153 168 171 179 182 197 202 287 289 332 336 344 348 354 355 477 478 487 768 775 781 789 797 801 809 816 846", "structure_Å": "Ni1 0.00 0.00 1.87; F2 1.45 0.17 4.68; P3 1.67 0.20 3.12; F4 2.61 1.47 3.08; F5 2.81 -0.91 3.07; F6 -1.50 -0.26 4.65; P7 -1.46 -0.77 3.16; F8 -3.03 -0.80 2.93; F9 -1.27 -2.31 3.46; F10 -2.45 2.15 3.17; P11 -1.50 3.00 2.22; F12 -1.98 4.43 2.76; F13 -0.19 2.94 3.12; Al(s) 0.94 1.69 0.02; Al(s) -1.46 0.07 -0.04; Ni(s) 0.99 -0.81 -0.22; Ni(s) -1.44 2.65 0.16"}}, "notes": ["Whatever has over nine atoms other than H is in a wider cell than the rest. Each energy is taken against its own cell's clean slab."], "run_times": ["a search for a fragment's poses with the learned potential PET-MAD (125 atoms): 1,897 s on 16 vCPUs (AMD EPYC).", "a search for a step's saddles with the learned potential PET-MAD (125 atoms): 3,963 s on 16 vCPUs (AMD EPYC).", "rev-vdW-DF2 search for a saddle and its ends in our DFT code, with the learned potential PET-MAD choosing the steps, 3 runs (125 atoms): 445 to 2,263 s each on 16 vCPUs (AMD EPYC).", "rev-vdW-DF2 relaxation of a slab in our DFT code (112 atoms): 39 s on 16 vCPUs (AMD EPYC).", "rev-vdW-DF2 single point on a slab in our DFT code, with a search for lower electronic states, 3 runs (112 to 125 atoms): 30 to 497 s each on 16 vCPUs (AMD EPYC).", "r²SCAN+rVV10 single point on a slab in our DFT code, with a search for lower electronic states, 2 runs (112 to 125 atoms): 181 to 304 s each on 16 vCPUs (AMD EPYC).", "optB88-vdW single point on a slab in our DFT code, with a search for lower electronic states, 2 runs (112 to 125 atoms): 49 to 109 s each on 16 vCPUs (AMD EPYC).", "RPBE single point on a slab in our DFT code, with a search for lower electronic states, 2 runs (112 to 125 atoms): 39 to 96 s each on 16 vCPUs (AMD EPYC).", "searches for saddles and their ends with a learned potential, and not DFT (125 atoms): 24 s on one shared H100.", "rev-vdW-DF2 force constants of an adsorbate by finite differences in our DFT code, 3 runs (125 atoms): 638 to 1,063 s each on 16 vCPUs (AMD EPYC)."]}